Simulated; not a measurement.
{"formula": "AgCu2CoF8", "space_group": "C2", "property": "magnetic ordering temperature, exchange couplings and magnons", "method": {"name": "r²SCAN+U+rVV10 (U = 3 eV on Cu and 2.3 eV on Co) fit to collinear orders' energies, with a classical Monte Carlo", "program": "The DFT code and UppASD 6.0.2", "known_error": "On oxides and fluorides with a U it was mostly too low, and came within a quarter of the measured ordering temperature for 7 of 9 in our first test but only 1 of 11 in a second, where it gave 0.1 to 2 times the measured one, and it was far too high for a ferromagnetic iodide."}, "notes": ["These values belong to the calculated collinear order, which may well not be the real one, and another order would have others.", "The couplings are from the energies of collinear orders, with the relaxed crystal held. 22 runs were made, in cells of up to 48 atoms. The k-meshes have 36 to 72 points.", "The Curie–Weiss temperature is much rougher than an ordering temperature, and can have the wrong sign where couplings compete.", "With a U the couplings and magnons may still be too strong. Classical spins order too low, which can hide that in the temperature.", "An element's sites are numbered as they come in the structure.", "The remaining notes are on the crystal's structure and ground state.", "r²SCAN+U+rVV10 can choose the wrong magnetic order, or give one to a crystal that really has none.", "Where Cu is beyond divalent, the gap and the moments can be false: r²SCAN with a U gave both to LaCuO₃, whose films are paramagnetic metals (Wang et al., arXiv:2504.07369, 2025).", "With a U, an order of the d orbitals can distort a crystal far more than it really does."], "caution": "The crystal's structure or ground state is in some doubt; see the notes after the results.", "values": {"curie_temperature_K": null}, "structure": {"cell": {"a": 6.953, "b": 11.223, "c": 4.999, "beta": 133.05}, "sites": [["Ag", "2a", 0, 0, 0], ["Cu", "2a", 0, 0.4014, 0], ["Cu", "2b", 0, 0.668, 0.5], ["Co", "2b", 0, 0.2508, 0.5], ["F", "4c", 0.1815, 0.5295, 0.9401], ["F", "4c", 0.2172, 0.1436, 0.4693], ["F", "4c", 0.221, 0.379, 0.5044], ["F", "4c", 0.2455, 0.7778, 0.9562]], "relaxed_in": "r²SCAN+U+rVV10 (U = 3 eV on Cu and 2.3 eV on Co)", "starting_structure": "a calculated one from the Alexandria database"}, "ground_state": {"method": "r²SCAN+U+rVV10", "program": "dft", "energy_above_hull_meV_per_atom": 81, "magnetic_order": "ferrimagnetic"}, "notes_on_the_results": {"notes": ["Without a U, this fit gave KCuF₃ five times its measured temperature, so with spins on Cu none of the figures below is given as a value.", "They are fitted to E = −Σ J e·e over pairs of unit vectors, so a positive J favours parallel spins. There are 16 couplings, out to 5.0 Å, which take in those of longer bonds. Of the couplings, 5 are too small to tell from none, and taken as none. The fit has no separate term for 2 bonds within that reach, the shortest at 5.00 Å, so their couplings are either missing or taken in by others. The fit misses the energies by 0.07 meV per spin, where those energies span 9.9 meV per spin. The spins are Ag 1.0, Cu1 1.0, Cu2 1.0 and Co 3.0 μB, by the orders' net moments. Divalent silver is like divalent copper, for which KCuF₃ came out over four times too warm, and it has hardly been tested here.", "The chief couplings in meV, each with the first atom's number of such neighbours and how their spins lie: Cu1–Co +0.45 (2 at 3.02 Å, opposed); Ag–Cu2 +0.73 (2 at 3.17 Å, parallel), +0.09 (2 at 4.49 Å, parallel); Cu2–Co −3.21 (2 at 3.60 Å, opposed), −1.86 (2 at 3.77 Å, opposed); Ag–Cu1 +2.57 (2 at 3.65 Å, parallel), −1.13 (2 at 3.82 Å, parallel), −0.19 (1 at 4.50 Å, parallel); Ag–Co −2.80 (2 at 3.78 Å, opposed); Cu1–Cu2 −0.10 (2 at 3.90 Å, parallel); Cu1–Cu1 −1.32 (2 at 5.00 Å, parallel).", "All of one atom's couplings add up to: Ag +9.95, Cu1 −1.05, Cu2 +11.6, Co +14.8 meV. In such a sum each counts as positive where it favours this order. In the model, parallel spins lie 7.4 meV per spin above this order, with the structure held.", "Cooled in UppASD, the model ends in a spiral or canted state, 1.1 meV per spin below this order. That gain is 19.7% of the cooled state's energy. In that state the Ag–Cu1 pairs at 3.82 Å that are parallel in this order have a mean cosine of −0.66, and the Cu1–Cu1 pairs at 5.00 Å that are parallel in this order have a mean cosine of −0.99.", "In a classical Monte Carlo (UppASD) the cooled state orders at 28 K, against 48 K in mean field. That state isn't the collinear order that was calculated. The Curie–Weiss temperature is −27 K for these classical spins.", "With the same couplings, quantum spins that all had one S would have mean-field and Curie–Weiss temperatures (S + 1)/S times as large as these classical ones. But the model's moments differ in size, and if the real spins do too, no such factor holds.", "The remaining notes are on the crystal's structure and ground state.", "The crystal's relaxation began in space group I-4 with 12 atoms in the primitive cell, and didn't keep that symmetry.", "The crystal has moments on Ag, which has no U, and in our tests on such compounds so narrow a gap in r²SCAN+U+rVV10 was typically a seventh of HSE06's."]}, "run_times": {"this_property": ["r²SCAN+U+rVV10 single point, 22 runs (spin-polarised): from 20 s (24 atoms, 72 k-points) to 1.9 min (48 atoms, 36 k-points) on 16 vCPUs (AMD EPYC), summing to 14 min.", "UppASD, classical Heisenberg Monte Carlo temperature scan with the model's ground state (8 spins and 40 couplings per cell, supercells of some thousands of spins): 33 s on 16 vCPUs (Intel Xeon).", "Together these used 3.9 vCPU-hours."]}}